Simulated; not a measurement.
{"formula": "Na3Ce2PrS6", "space_group": "C2/m", "property": "band gap", "method": {"name": "HSE06, without phonons or spin–orbit coupling", "program": "our DFT code", "known_error": "We have no test on such magnets, and in our tests on 44 magnetic insulators of 3d metals HSE06 missed the measured gap by 0.7 eV on average."}, "notes": ["The least direct gap is taken within one spin.", "Real 4f levels can lie within the gap, and absorb light below it.", "Coordinates of k are in the reciprocal axes of the conventional cell.", "The remaining notes are on the crystal's structure and ground state.", "Pr is calculated as trivalent, with its 4f electrons held in the core, so their moment and levels are left out. Its PAW file is pslibrary's, regenerated with an added f projector that was set by agreement with VASP.", "r²SCAN leaves the 4f electron of trivalent Ce at the Fermi level, which can make an insulator a metal. A partly filled 4f shell has several states in r²SCAN, and a calculation can end in one that is up to 0.1 eV per atom above the lowest.", "r²SCAN can choose the wrong magnetic order, or give one to a crystal that really has none."], "caution": "The crystal's structure or ground state is in some doubt; see the notes after the results.", "values": {"band_gap_eV": 2.84, "gap_type": "indirect, but nearly direct", "valence_top_at": "zone-boundary point k = (0, 0, 0.5)", "conduction_bottom_at": "zone-boundary point k = (0, 1, 0)", "least_direct_gap_eV": 2.87, "least_direct_gap_at": "zone-boundary point k = (0, 1, 0)"}, "structure": {"cell": {"a": 7.216, "b": 12.498, "c": 7.052, "beta": 109.94}, "sites": [["Na", "2a", 0, 0, 0], ["Na", "4g", 0, 0.3333, 0], ["Ce", "4h", 0, 0.1667, 0.5], ["Pr", "2d", 0, 0.5, 0.5], ["S", "4i", 0.2444, 0, 0.7359], ["S", "8j", 0.2456, 0.3329, 0.7355]], "relaxed_in": "r²SCAN", "starting_structure": "a calculated one from the Alexandria database"}, "ground_state": {"method": "r²SCAN", "program": "our DFT code", "energy_above_hull_meV_per_atom": 0, "band_gap_eV": 0.75, "magnetic_order_without_the_4f_moments_of_Pr": "ferromagnetic", "kind_of_order_is_decided_in_this_method": false}, "notes_on_the_results": {"notes": ["Both edges belong to the majority spin.", "The remaining notes are on the crystal's structure and ground state.", "The magnetic order is undecided, since the lowest states are too close to rank with confidence.", "The gap depends on the order: in r²SCAN and on the same k-points, another state, with opposed spins and no net moment, has a gap that is 0.12 eV wider."]}, "run_times": {"this_property": ["Our DFT code, HSE06 single point with band energies (12 atoms, 3×3×3 k-mesh, bands at 6 k-points, spin-polarised): 6.0 min on 16 vCPUs (Intel Xeon)."]}}